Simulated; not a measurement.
{"formula": "ZrNiB4", "space_group": "Pbam", "property": "relaxed structure and formation energy", "method": {"name": "r²SCAN", "program": "dft", "known_error": "On alloys and other crystals with few anions or none in our tests, it missed measured formation enthalpies by 0.05 eV per atom and volumes by 1.5% on average. Its competing phases and elements may have used any of our builds. Put on one zero, their energies agreed within 0.13 meV per atom in nine of ten, but about one magnetic run in fifty ended in another state."}, "notes": ["A learned potential took the relaxation's first steps, and DFT finished it. No distortion of lower symmetry was looked for, except any that an order of spins or orbitals brings, so the crystal may be unstable against one.", "The hull is built from a list of measured and predicted phases of these elements, in the same method. Most of those were relaxed by a learned potential and then loosely by DFT, which in a few left the potential's cell as it was.", "In our tests the cohesive energies of 22 transition metals missed by 0.4 eV per atom on average, and a compound carries its elements' errors in proportion.", "The states at the Fermi level are averaged over about 0.1 eV.", "A label such as B1 counts that element's sites, in the structure's order.", "Our list of phases has no other structure of this formula, so none was compared."], "structure": {"cell": {"a": 5.785, "b": 11.223, "c": 3.277}, "sites": [["Zr", "4g", 0.1256, 0.1516, 0], ["Ni", "4g", 0.133, 0.4116, 0], ["B", "4h", 0.0266, 0.6937, 0.5], ["B", "4h", 0.1165, 0.5484, 0.5], ["B", "4h", 0.1336, 0.9679, 0.5], ["B", "4h", 0.2122, 0.8133, 0.5]], "relaxed_in": "r²SCAN", "before_relaxation": {"source": "a calculated one from the Alexandria database", "space_group": "Pbam", "cell": {"a": 5.801, "b": 11.263, "c": 3.3}, "sites": [["Zr", "4g", 0.1262, 0.1514, 0], ["Ni", "4g", 0.1336, 0.4113, 0], ["B", "4h", 0.0259, 0.6941, 0.5], ["B", "4h", 0.1159, 0.5485, 0.5], ["B", "4h", 0.1337, 0.9678, 0.5], ["B", "4h", 0.2116, 0.8133, 0.5]]}}, "values": {"formation_energy_eV_per_atom": -0.606, "energy_above_hull_meV_per_atom": 8, "cohesive_energy_eV_per_atom": 6.46, "band_gap_eV": 0.0, "states_at_fermi_level_per_eV_per_atom": 0.29, "unenhanced_sommerfeld_coefficient_mJ_per_K2_per_mol_of_atoms": 0.68, "density_g_per_cm3": 6.03, "volume_Å3_per_atom": 8.87, "magnetic_order": "none", "dimensions_of_bonding": 3, "is_polar": false, "nearest_neighbours_Å": {"B–B": 1.7, "Ni–B": 2.17, "Zr–B": 2.5}, "neighbours": {"Zr": "14 B at 2.50 to 2.64 Å, 4 Ni at 2.92 to 3.03 Å and 5 Zr (2 at 3.28, 2 at 3.64 and 1 at 3.70 Å)", "Ni": "10 B at 2.17 to 2.25 Å, 1 Ni at 2.51 Å and 4 Zr at 2.92 to 3.03 Å", "B1": "3 B (1 at 1.71, 1 at 1.72 and 1 at 1.82 Å), 2 Ni at 2.22 Å and 4 Zr (2 at 2.54 and 2 at 2.64 Å)", "B2": "3 B (1 at 1.70, 1 at 1.71 and 1 at 1.73 Å), 4 Ni (2 at 2.23 and 2 at 2.25 Å) and 2 Zr at 2.50 Å", "B3": "3 B (1 at 1.70, 1 at 1.71 and 1 at 1.79 Å), 2 Ni at 2.21 Å and 4 Zr (2 at 2.59 and 2 at 2.63 Å)", "B4": "3 B (1 at 1.72, 1 at 1.79 and 1 at 1.82 Å), 2 Ni at 2.17 Å and 4 Zr (2 at 2.58 and 2 at 2.62 Å)"}, "lowest_mixture_of_other_formulas": [{"formula": "ZrB2", "space_group": "P6/mmm", "share_of_atoms": 0.5, "formation_energy_eV_per_atom": -1.063, "structure_is_from": "the Materials Project"}, {"formula": "Ni4B3", "space_group": "Pnma", "share_of_atoms": 0.292, "formation_energy_eV_per_atom": -0.283, "structure_is_from": "the Materials Project"}, {"formula": "B", "share_of_atoms": 0.208}], "energy_above_that_mixture_meV_per_atom": 8}, "notes_on_the_results": {"notes": ["The formation energy is relative to ω-Zr (lower in r²SCAN than its usual form), ferromagnetic fcc Ni and α-rhombohedral B.", "The relaxed crystal is itself among the listed phases, one from Alexandria.", "No lower state came from starting with parallel or opposed spins. The first, coarse run had moments, which died in the relaxation."]}, "run_times": {"relaxation_and_ground_state": ["The learned potential PET-OMat, first guess at the structure, which DFT may not use (24 atoms): 15 s on 4 vCPUs (Intel Xeon).", "r²SCAN single point, 3 runs (24 atoms): from 25 s (162 k-points, light settings) to 43 s (40 k-points, spin-polarised) on 4 vCPUs (Intel Xeon), summing to 96 s.", "r²SCAN single point, 9 runs: from 6 s to 40 s (both of those: 24 atoms, 162 k-points, spin-polarised, light settings) on 16 vCPUs, summing to 2.0 min.", "r²SCAN relaxation, 3 runs (24 atoms): from 11 s (396 k-points, 4 steps) to 18 s (180 k-points, spin-polarised, 6 steps) on 16 vCPUs (AMD EPYC), summing to 46 s.", "r²SCAN single point with band energies (24 atoms, 216 k-points, bands at 176 k-points): 52 s on 16 vCPUs (Intel Xeon).", "Together these used 66 vCPU-minutes."]}}